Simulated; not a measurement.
{"formula": "C16H12CdCl2N4O2", "space_group": "C2/c", "property": "surface energy and band edges", "of": {"face": "(1 0 -1)", "termination": "H, with H (out of CH) at 0.52 Å, half a plane of C at 1.00 Å, C (out of CH) at 1.30 Å, H (out of CH) at 1.78 Å, half a plane of C at 1.99 Å, C (out of CH) at 2.59 Å, H at 2.82 Å and C at 3.29 Å beneath it as cut"}, "method": {"name": "r²SCAN+rVV10 on a slab, with HSE06 for the band edges that are marked so", "program": "dft", "known_error": "In our tests on ten faces, ionisation energies were on average 0.4 eV off in HSE06 and 0.8 in r²SCAN, and up to 1.1 and 1.7 too low (MgO), and seven faces' affinities 0.3 and 0.4 eV off on average, and up to 0.9 and 1.2; the surface energy is untested."}, "notes": ["The band edges are the crystal's own, and leave out the face's states in the gap.", "Layers, chains or molecules can stay where the learned potential left them, with forces under the limit, so the outer atoms' moves are unsure.", "The cut isn't flat, but goes round some atoms.", "The cut breaks no bond between nearest neighbours.", "The slab is bare and stoichiometric. A learned potential (PET-OMat) chose its cut and starting positions, from which r²SCAN+rVV10 relaxed it, with its middle held. A reconstruction may have been missed.", "The remaining notes are on the crystal's structure and ground state.", "The gap in r²SCAN+rVV10 is typically 20 to 30% too narrow, by our tests."], "values": {"surface_energy_J_per_m2": 0.13, "ionisation_energy_eV": 5.52, "electron_affinity_eV": 2.21, "ionisation_energy_hse06_eV": 5.89, "electron_affinity_hse06_eV": 1.83, "gap_at_face_eV": 3.2, "empty_surface_states_below_conduction_bottom_eV": 0.11, "tensile_surface_stress_averaged_over_directions_N_per_m": 0.0, "outer_atoms_move_out_from_slab_middle_A": {"H": 0.04}}, "structure": {"cell": {"a": 28.455, "b": 3.719, "c": 17.629, "beta": 122.49}, "sites": [["Cd", "4e", 0, 0.092, 0.25], ["C", "8f", 0.0786, 0.0026, 0.139], ["C", "8f", 0.0959, 0.1109, 0.5833], ["C", "8f", 0.1137, 0.0401, 0.7322], ["C", "8f", 0.1306, 0.0381, 0.3738], ["C", "8f", 0.1483, 0.2699, 0.6185], ["C", "8f", 0.1672, 0.191, 0.7677], ["C", "8f", 0.1838, 0.3077, 0.7101], ["C", "8f", 0.2044, 0.2233, 0.8641], ["O", "8f", 0.2483, 0.1442, 0.0968], ["N", "8f", 0.0956, 0.0672, 0.2877], ["N", "8f", 0.1829, 0.0927, 0.9127], ["H", "8f", 0.0384, 0.1286, 0.1121], ["H", "8f", 0.0685, 0.0762, 0.5113], ["H", "8f", 0.1178, 0.1205, 0.4191], ["H", "8f", 0.1612, 0.3649, 0.5743], ["H", "8f", 0.2079, 0.1085, 0.9826], ["H", "8f", 0.2246, 0.4287, 0.7392], ["Cl", "8f", 0.0314, 0.4151, 0.8721]], "relaxed_in": "r²SCAN+rVV10", "starting_structure": "a measured one from the Crystallography Open Database", "slab": {"atoms": 222, "thickness_A": 26.3, "surface_cell": {"a": 3.72, "b": 24.12, "gamma": 90.0}}}, "ground_state": {"method": "r²SCAN+rVV10", "program": "dft", "energy_above_hull_meV_per_atom": 180, "magnetic_order": "none"}, "run_times": {"this_property": ["The learned potential PET-OMat, first guess at the structure, which DFT may not use (74 atoms): 55 s on 4 vCPUs (AMD EPYC).", "The learned potential PET-OMat, screening and relaxations of candidate slabs, 4 runs: from 4.0 min (at most 128 atoms, 1 face) to 16 min (at most 200 atoms, 6 faces) on 16 vCPUs, summing to 31 min.", "r²SCAN+rVV10 relaxation in a fixed cell, 6 runs (cell with vacuum): from 28 s (74 atoms, 10 k-points, 9 steps) to 4.1 min (222 atoms, 5 k-points, 7 steps) on 16 vCPUs, summing to 7.8 min.", "r²SCAN+rVV10 single point, 13 runs: from 8 s (74 atoms, 4 k-points, cell with vacuum) to 73 s (222 atoms, 6 k-points, cell with vacuum) on 16 vCPUs, summing to 6.7 min.", "r²SCAN+rVV10 single point with band energies, 4 runs: from 7 s (74 atoms, 12 k-points, bands at 1 k-point) to 2.2 min (222 atoms, 6 k-points, bands at 15 k-points, cell with vacuum) on 16 vCPUs (AMD EPYC), summing to 4.5 min.", "HSE06 single point with band energies (74 atoms, 12 k-points, bands at 2 k-points): 39 s on 32 vCPUs (Intel Xeon).", "HSE06 single point, 3 runs (4 k-points, cell with vacuum): from 44 s (74 atoms) to 4.6 min (148 atoms) on 16 vCPUs, summing to 6.1 min.", "Together these used 15 vCPU-hours.", "These runs were for 3 cuts of its faces together."]}}